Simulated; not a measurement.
{"formula": "RbAg(SO4)2", "space_group": "P-1", "property": "refractive index and optical absorption", "method": {"name": "r²SCAN by independent particles, moved to HSE06's gap, without excitons, local fields, phonons or spin–orbit coupling", "program": "dft", "known_error": "In our tests on 54 crystals with direct gaps over 1.2 eV, it missed the refractive index measured below the gap by 3% on average, while Abbe numbers were about a quarter too high, and absorption near the edge was often only half the measured."}, "notes": ["Local fields, which are strong in a molecule or a molecular ion, would lower the index most along its bonds, and can halve the birefringence.", "The onsets share the error of HSE06's gap. In our one test on a compound with trivalent Cu, Ag or Au, the mixed-valent AgO, HSE06's gap was a few tenths of an eV narrower than the measured one, though it often overstates other metals' gaps between d levels.", "Coordinates of k are in the reciprocal axes of the conventional cell.", "The remaining notes are on the crystal's structure and ground state.", "In our tests on oxides and fluorides of Cu or Ag that is beyond divalent, the gap in r²SCAN was typically 45 to 65% narrower than HSE06's, which may itself be too wide."], "caution": "Some of these results are doubtful; see the notes after them.", "structure": {"cell": {"a": 4.268, "b": 5.014, "c": 8.952, "alpha": 76.27, "beta": 88.05, "gamma": 73.04}, "sites": [["Rb", "1a", 0, 0, 0], ["Ag", "1g", 0, 0.5, 0.5], ["S", "2i", 0.4484, 0.6223, 0.7326], ["O", "2i", 0.2181, 0.7372, 0.5907], ["O", "2i", 0.2466, 0.5944, 0.3077], ["O", "2i", 0.3173, 0.4587, 0.8615], ["O", "2i", 0.4811, 0.1272, 0.2412]], "relaxed_in": "r²SCAN", "starting_structure": "a calculated one from the Alexandria database"}, "values": {"refractive_index_at_long_wavelengths": 2.12, "electronic_permittivity": 4.48, "refractive_index_at_589_nm": 2.72, "refractive_index_at_589_nm_by_polarisation": {"at 45° from b": 1.62, "at 31° from a": 2.93, "at 30° from c": 3.32}, "birefringence_at_long_wavelengths": 0.791, "birefringence_at_589_nm": 1.702, "abbe_number": null, "onset_of_direct_absorption_at_1_per_μm_eV": 2.32, "onset_above_band_gap_eV": 0.22, "onset_of_direct_absorption_at_10_per_μm_eV": 2.41, "direct_absorption_at_589_nm_per_μm": 0, "efficiency_of_an_ideal_solar_cell_0.5_μm_thick_by_direct_absorption_percent": 13.9}, "ground_state": {"method": "r²SCAN", "program": "dft", "energy_above_hull_meV_per_atom": 17, "magnetic_order": "none"}, "notes_on_the_results": {"notes": ["Every transition is moved up by 0.94 eV, which makes the least direct gap 2.24 eV, as in HSE06. The band gap in HSE06 is 2.10 eV, and without phonons nothing is absorbed between the two.", "The transition across r²SCAN's least direct gap, at the zone-boundary point k = (0.5, 0.5, 0), is forbidden or nearly so: its Kane energy 2|p|²/m is under 0.01 eV. No transition at that point up to 3.0 eV higher has a mean Kane energy of 1 eV.", "Some polarisation reaches 1 per μm at 2.30 eV, but from 7.29 to 7.60 eV none does, and only at 7.74 eV do they all. The first polarisation lies at 14° from c and the last at 34° from b, 87° apart. In between, the strongest absorption falls back to 0.00 per μm, at 3.69 eV.", "Up to 9 eV, the mean ε₂, smoothed by 0.1 eV, has peaks of 17 at 2.8 eV, 2.6 at 4.3 eV and 1.2 at 5.3 eV.", "The mean index rises by 1.2147 from 656 to 486 nm, for an Abbe number of 1.4, which doesn't count, since the crystal absorbs at or near those wavelengths.", "Sunlight (AM1.5G) offers 12.4 mA/cm² above the band gap of 2.10 eV, of which a film 500 nm thick on a mirror, with no reflection at its front, absorbs 8.4 by direct transitions. With only the radiative loss of a perfect absorber with that gap, a film's efficiency would be 13.9%.", "A weaker band lies below the main absorption, and the onset at 1 per μm may be either's.", "In hindsight, the test on AgO probably shows no error of HSE06's."]}, "run_times": {"this_property": ["HSE06 single point with band energies (12 atoms, 105 k-points, bands at 8 k-points): 31 s on 16 vCPUs (Intel Xeon).", "r²SCAN single point with independent-particle optics (12 atoms, 100 k-points, 50-point k-mesh for the optics, 82 bands, k·p interpolation between the k-points): 39 s on 4 vCPUs (Intel Xeon).", "r²SCAN single point with independent-particle optics (12 atoms, 100 k-points, 1 k-point for the optics, 17 empty bands): 20 s on 4 vCPUs (Intel Xeon).", "Together these used 12 vCPU-minutes."]}}